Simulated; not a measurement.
{"formula": "GdScGe", "space_group": "I4/mmm", "property": "orbital make-up of the electronic states", "method": {"name": "r²SCAN, with Löwdin's projections of the states", "program": "our DFT code", "known_error": "In our tests on 61 crystals, our DFT code and VASP agreed within 0.05 eV on a centre and 1 point on a share nine times in ten, but another choice of orbitals often changes a share by 10 to 60% of itself, and typically moves a centre by 0.1 eV, or by 0.3 for an early metal's d and 0.7 for a metal's p."}, "notes": ["Our DFT code projects the states on free atoms' orbitals, made orthogonal by Löwdin's method, and our own script averages over energy, so counts and shares are approximate.", "A shell's centre is the mean energy of the middle 80% of its filled states, over all its element's atoms, and its marks are the means around their 10% and 90% points. Its count includes its share of the bonds, so a formally empty shell has one too.", "r²SCAN puts Gd's filled 4f states about 3 eV too high, and its empty ones too low.", "Energies are from the Fermi level, and states are counted down to −12 eV, or −17 for Gd 5d, Sc 3d, Ge 4s and Ge 4p. A shell may have gaps between its marks, so its centre is a mean and needn't be a level. Weight in a distant band can pull a mark far out, and the centre too.", "Densities of states are of both spins, and are converged to about 5%, except beside narrow peaks and in dips. Those at the Fermi level are averaged over about 0.1 eV, so beside a steep edge they take in its tail.", "The rest of the states lies in shells that aren't named, such as most elements' outer s, or in no orbital, as between the atoms. Most metals' empty p shells aren't projected on, so their neighbours' counts and shares take in part of that weight.", "The d shells of Gd and Sc are wide enough to take in part of the neighbours' states, so their weight in the filled states and at the Fermi level can be too high.", "These states are calculated without spin–orbit coupling, which would split Gd 4f.", "The remaining notes are on the crystal's structure and ground state.", "A real form can lie above another if it is made at high pressure or temperature. DFT can also misrank two forms, as r²SCAN puts rutile above anatase, and hcp Co above bcc.", "r²SCAN can choose the wrong magnetic order in a metal."], "caution": "The crystal's structure or ground state is in some doubt; see the notes after the results.", "values": {"filled_shells": {"Gd 5d": {"electrons_per_atom": 2.1, "centre_eV": -1.73, "lower_mark_eV": -5.9, "upper_mark_eV": -0.4}, "Gd 4f": {"electrons_per_atom": 7.0, "centre_eV": -5.44, "lower_mark_eV": -5.5, "upper_mark_eV": -5.4}, "Sc 3d": {"electrons_per_atom": 1.8, "centre_eV": -1.55, "lower_mark_eV": -4.6, "upper_mark_eV": -0.3}, "Ge 4s": {"electrons_per_atom": 1.4, "centre_eV": -8.39, "lower_mark_eV": -8.9, "upper_mark_eV": -6.9}, "Ge 4p": {"electrons_per_atom": 3.3, "centre_eV": -2.14, "lower_mark_eV": -3.6, "upper_mark_eV": -1.1}}, "states_at_the_fermi_level_per_eV_per_atom": 0.44, "mean_states_per_eV_per_atom_in_ranges_from_the_fermi_level": {"−1.5 to 0 eV": 0.67, "−0.3 to 0 eV": 0.39, "0 to 0.3 eV": 0.47, "0 to 1.5 eV": 0.91}, "shares_at_the_fermi_level_percent": {"Sc 3d": 55, "Gd 5d": 30, "Ge 4p": 6, "the rest": 8}, "states_at_the_fermi_level_per_eV_per_atom_of_its_element": {"Gd 5d": 0.4, "Gd 4f": 0.005, "Sc 3d": 0.72, "Ge 4s": 0.004, "Ge 4p": 0.086}}, "structure": {"cell": {"a": 4.25, "c": 15.673}, "sites": [["Gd", "4e", 0, 0, 0.1782], ["Sc", "4c", 0, 0.5, 0], ["Ge", "4e", 0, 0, 0.3753]], "relaxed_in": "r²SCAN", "starting_structure": "a calculated one from the Materials Project"}, "ground_state": {"method": "r²SCAN", "program": "our DFT code", "energy_above_hull_meV_per_atom": 21, "magnetic_order": "ferromagnetic"}, "notes_on_the_results": {"notes": ["Within 1.5 eV of the Fermi level the density of states, per eV and atom and averaged over about 0.1 eV, is highest (1.99) at the upper end of that range. Within 1.5 eV of the Fermi level it is lowest (0.37) at −0.20 eV.", "The remaining notes are on the crystal's structure and ground state.", "The crystal lies 21 meV per atom above another structure of this formula, one from our own calculations in space group Pnma."]}, "run_times": {"this_property": ["Our DFT code, r²SCAN single point with density of states (6 atoms, 9×9×9 k-mesh, 16×16×16 k-mesh for the density of states, spin-polarised): 28 s on 16 vCPUs (AMD EPYC)."]}}